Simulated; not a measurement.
{"formula": "NiAl8", "space_group": "I4/mmm", "property": "plasma frequency and Fermi velocity", "method": {"name": "r²SCAN", "program": "The DFT code and BoltzTraP2 26.3.1", "known_error": "In our tests on 28 metals, its plasma frequencies missed the measured ones by 13% in the median and were mostly too high, most of all in the magnets Fe and FeSn, at 1.7 and 2.6 times the measured."}, "notes": ["BoltzTraP2 interpolated the bands from 2418 irreducible k-points. The sums over the Fermi surface are at 300 K, without spin–orbit coupling. The plasma frequency is Drude's, unscreened. All electrons are taken to have one mean free path λ, which isn't calculated. Correlations that make electrons heavier are left out."], "structure": {"cell": {"a": 8.334, "c": 3.889}, "sites": [["Ni", "2a", 0, 0, 0], ["Al", "8h", 0.3405, 0.3405, 0], ["Al", "8i", 0.3261, 0, 0]], "relaxed_in": "r²SCAN", "starting_structure": "a calculated one from the Alexandria database"}, "values": {"plasma_frequency_eV": 8.16, "rms_fermi_velocity_1e5_m_per_s": 9.6, "resistivity_times_mean_free_path_1e-16_ohm_m2": 7.58, "lowest_plasma_frequency_eV": 7.72, "highest_plasma_frequency_eV": 8.97, "resistivity_times_mean_free_path_along_best_axis_1e-16_ohm_m2": 6.29, "resistivity_times_mean_free_path_along_worst_axis_1e-16_ohm_m2": 8.44}, "ground_state": {"method": "r²SCAN", "program": "dft", "energy_above_hull_meV_per_atom": 84, "magnetic_order": "none"}, "notes_on_the_results": {"notes": ["The plasma frequency is 7.72 eV in the ab plane and 8.97 along c, with a root mean square of 8.16. On their own k-mesh, these sums have 0.41 states per eV and atom at the Fermi level.", "The resistivity times λ is 8.44 × 10⁻¹⁶ Ω m² in the ab plane and 6.29 along c, with a harmonic mean of 7.58."]}, "run_times": {"this_property": ["r²SCAN single point with band energies (9 atoms, 320 k-points, bands at 78 k-points): 9 s on 4 vCPUs (AMD EPYC).", "r²SCAN single point with band energies, 8 runs (9 atoms, 320 k-points): from 5 s (bands at 159 k-points) to 15 s (bands at 2,418 k-points) on 16 vCPUs, summing to 62 s.", "BoltzTraP2, band interpolation and Boltzmann transport, 5 runs (9 atoms, 5 bands): from 10 s (159 irreducible k-points) to 58 s (2,418 irreducible k-points) on 4 vCPUs (AMD EPYC), summing to 1.8 min.", "Together these used 24 vCPU-minutes."]}}